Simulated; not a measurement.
{"subject": "Diffusion of one W adatom at a close-packed step of Au(100)", "series": ["Adatoms at a close-packed step of Au(100), in which the adatom changes", "W adatoms at a close-packed step of metals' fcc (100) faces, in which the substrate's metal changes"], "substrate": "The cell has Au₈₀ and one adatom, in 11.60 × 13.29 Å at 84°, and is 24.1 Å high. It was cut from the fcc crystal (a = 4.101 Å in r²SCAN+rVV10), with close-packed rows along x, and its lowest 40 atoms are held. The slab is the vicinal (9 1 1) face, whose straight steps have no kinks and lie only four or five rows apart. The clean slab was relaxed in each semilocal method, also from one random shake, which found nothing lower by over 0.02 eV. No other reconstruction was tried, whatever the real face does.", "method": {"r²SCAN+rVV10": "Plane-wave PAW in the DFT code, with a cutoff of 450 eV (the middle of a smooth one), 3 × 3 k-points centred on Γ, Gaussian smearing of 0.15 eV extrapolated to zero, and a dipole correction. Spin is collinear, with a free moment. Each site and saddle is converged to 0.03 eV/Å on DFT's own forces, and each saddle's DFT curvature along its path is negative or nearly zero, unless a doubt says otherwise. Forces had an SCF tolerance of 1e-6 eV an atom, which is looser than the default. Each energy had the default, and the program's search for lower electronic states.", "PBEsol": "Converged in the same way at its own lattice constant (-0.4%), with a cutoff of 420 eV. r²SCAN+rVV10's points didn't give its barriers, so it had a search of its own, from those paths.", "RPBE": "Converged in the same way at its own lattice constant (+2.4%), with a cutoff of 420 eV. r²SCAN+rVV10's points didn't give its barriers, so it had a search of its own, from those paths.", "search": "The learned potential PET-MAD-S v1.6.0 and then PET-OMat-S v1.0.0, corrected to this case's 14 r²SCAN+rVV10 points, proposed the structures. From 18 unlike places it found 1 site and traced 1 path between sites. Exchange with the surface's atoms isn't covered. Every energy here is DFT's, but which sites a saddle joins, and the stability of each point in other directions, rest on that corrected potential.", "left_out": "The energies have no zero-point or thermal part, and no spin–orbit coupling. The cell is neutral, and the surface has no defects but those named."}, "known_errors": ["Against 5 measured barriers along steps, r²SCAN+rVV10's median error is 35% (0.27 eV), and against 10 measured Ehrlich–Schwoebel barriers it is 0.15 eV (120% of their mean size), with 0.68 eV the worst. PBEsol's are 39% and 136%, and RPBE's 30% and 98%. Always guessing the median measured value would err by 18% and 0.05 eV (44%), so both miss our marks. It was noticed afterwards that one measured descent probably counts from a trap at the step's brink. Counted so, r²SCAN+rVV10's median error falls to 0.10 eV (85%), which still misses. Real steps have kinks, at which descent can be easier. On flat faces, mostly of metals, r²SCAN+rVV10's barriers have a median error of 26% against 87 measurements, which misses our mark of 20%.", "Against 26 measured adsorption energies of metal atoms, nearly all on metals, r²SCAN+rVV10's median error is 26% (0.53 eV; always guessing the measured median gives 15%), and it binds too strongly in 21. That misses our mark of 10%.", "A harder search from other starts, begun on another potential, was made for 7 random cases of this sort (1 slower one had not ended, and may do worse). It changed none of 27 barriers by over 0.03 eV, and 1 more had a value in only one of the searches. Rearranged structures are only met by chance, and it met one over 0.1 eV below the usual search's lowest in none of those cases.", "In 4 random cases at steps, one more layer with a finer k-mesh and more vacuum changed barriers by a mean of 0.02 eV (4% of their mean size) and at most 0.05 eV, and adsorption energies by a mean of 0.01 eV (1% or less of their mean size) and at most 0.01 eV. It changed one case's Ehrlich–Schwoebel barriers by more, from +0.09 to -0.06 eV by a hop, and from -0.07 to -0.16 by exchange. Wider terraces weren't tried. "], "meanings": "An adsorption energy is from the clean slab and the free atom, and is negative where the atom binds. The terrace's hop runs along the step, between the first and second rows behind the edge's own. A barrier for descending counts from the lowest site at the brink, or from the terrace's if the brink has none. An Ehrlich–Schwoebel barrier is the descent's saddle less that of the terrace's hop. In an exchange the adatom takes the place of an atom of the edge, and pushes it out to the step's foot. Exchange on the terrace and along the foot isn't covered, though on some (100) faces it is the terrace's easier move.", "doubts": ["Some of these results are doubtful; see the notes after them."], "energies_eV": {"barrier for hopping along the step's foot": {"r²SCAN+rVV10": 0.7}, "adsorption energy at the step's foot": {"r²SCAN+rVV10": -4.357, "PBEsol": -5.066}, "adsorption energy in the rearranged structure": {"r²SCAN+rVV10": -5.066}}, "not_found": ["r²SCAN+rVV10 has no barrier for hopping on the terrace, as its search found no stable site or no path for that.", "PBEsol has no barrier for hopping on the terrace, as its search found no stable site or no path for that.", "RPBE has no barrier for hopping on the terrace, as its search found no stable site or no path for that.", "PBEsol has no barrier for hopping along the step's foot, as it didn't converge on a saddle at the top of the path.", "RPBE has no barrier for hopping along the step's foot, as the paths that were tried lead down into a rearranged structure.", "r²SCAN+rVV10 has no barrier for descending by a hop, as its search found no stable site or no path for that.", "PBEsol has no barrier for descending by a hop, as its search found no stable site or no path for that.", "RPBE has no barrier for descending by a hop, as the paths that were tried lead down into a rearranged structure."], "agreement_between_methods": ["The adsorption energy at the step's foot spans 0.709 eV among these 2 methods, or 15% of their mean size.", "They agree on the sign of each energy that more than one of them gives."], "rates_per_second": {"about": "At 25, 100, 250 and 400 °C, for crossing one copy of that saddle from the site that its barrier counts from, by transition-state theory with no tunnelling or recrossing. Every method takes r²SCAN+rVV10's prefactors, which treat the adatom alone, on a held slab, as a quantum harmonic oscillator. The prefactors haven't been checked against measurements, and an error of 0.1 eV in a barrier changes a rate 49-fold at 25 °C and 5.6-fold at 400 °C.", "hopping along the step's foot": {"prefactor": "3.3e12, 3.3e12, 3.2e12, 3.2e12 (from vibrations of 2.9, 3.2 and 3.4 THz at the site, and 3.0 and 3.3 THz across the saddle)", "r²SCAN+rVV10": "4.8e0, 1.1e3, 5.9e5, 1.9e7"}}, "sites_and_saddles_in_r²SCAN+rVV10": {"site at the step's foot": {"nearest_neighbours_A": "2 Au at 2.64, 2 Au at 2.65, 1 Au at 2.75", "distance_beyond_the_edge's_row_A": 2.95, "height_over_the_edge's_row_A": -0.3, "most_displaced_atom_of_the_slab": "Au, by 0.28 Å", "adatom's_Bader_charge_e": 0.93, "adatom's_Hirshfeld_moment_muB": 2.76, "cell's_moment_muB": 3.46, "change_in_the_work_function_eV": -0.12, "atoms_around_the_adatom_A": "W 0.00 0.00 0.00; Au 1.66 -1.06 -1.76; Au -1.66 -1.06 -1.75; Au 1.54 1.83 -1.12; Au -1.55 1.82 -1.13; Au 0.00 -2.75 -0.11; Au 0.00 0.57 -3.52; Au 2.93 -3.00 -0.12; Au -2.93 -3.00 -0.12"}, "saddle along the step's foot": {"nearest_neighbours_A": "1 Au at 2.57, 1 Au at 2.69, 2 Au at 2.75", "distance_beyond_the_edge's_row_A": 2.47, "height_over_the_edge's_row_A": 0.17, "most_displaced_atom_of_the_slab": "Au, by 0.54 Å", "adatom's_Bader_charge_e": 0.82, "adatom's_Hirshfeld_moment_muB": 3.26, "cell's_moment_muB": 3.91, "change_in_the_work_function_eV": -0.18, "adatom's_rough_share_of_the_motion_along_the_path": 0.62, "atoms_around_the_adatom_A": "W 0.00 0.00 0.00; Au 0.00 -0.57 -2.51; Au 0.01 2.28 -1.43; Au 1.45 -2.29 -0.44; Au -1.44 -2.30 -0.45; Au -2.90 -0.38 -1.91; Au 2.90 -0.38 -1.92; Au -2.87 2.38 -1.64; Au 2.88 2.38 -1.65"}, "rearranged structure": {"nearest_neighbours_A": "1 Au at 2.60, 1 Au at 2.75, 1 Au at 2.76, 2 Au at 2.78, 1 Au at 2.79, 1 Au at 2.82, 1 Au at 2.89, 1 Au at 2.98", "distance_beyond_the_edge's_row_A": -2.82, "height_over_the_edge's_row_A": -0.06, "most_displaced_atom_of_the_slab": "Au, by 2.52 Å, with its neighbours 1 W at 2.60, 1 Au at 2.72, 1 Au at 2.73, 1 Au at 2.81 Å", "adatom's_Bader_charge_e": 1.16, "adatom's_Hirshfeld_moment_muB": 1.95, "cell's_moment_muB": 2.67, "change_in_the_work_function_eV": -0.1, "atoms_around_the_adatom_A": "W 0.00 0.00 0.00; Au 1.32 1.02 2.00; Au 1.45 -1.14 -2.04; Au -2.76 -0.07 0.22; Au -1.45 -1.15 -2.07; Au 0.00 -2.77 -0.20; Au 1.42 1.77 -1.62; Au -1.47 1.75 -1.65; Au -0.18 2.82 0.60; Au 2.96 -0.22 0.22; Au -0.02 0.61 -3.83; Au -2.90 -2.88 -0.23; Au 2.92 2.82 0.55; Au -3.00 2.77 0.51; Au 2.90 -2.97 -0.24"}}, "clean_surface": {"work_function_eV": {"r²SCAN+rVV10": 5.13, "PBEsol": 5.18, "RPBE": 4.89}}, "free_atom": {"moment_muB": {"r²SCAN+rVV10": 6.0, "PBEsol": 6.0, "RPBE": 6.0}, "note": "Each is that method's lowest state, while the real atom has 4 unpaired electrons (by ASE's table)."}, "notes_on_the_results": {"doubts": ["The search met a structure in which the atom has gone beneath the surface, or displaced or reacted with its atoms, and which is 0.71 eV lower in r²SCAN+rVV10 and 1.98 eV lower in PBEsol. So any barriers are those of a metastable adatom, and the barrier to that structure, which wasn't calculated, may be lower."]}, "run_times": ["r²SCAN+rVV10 relaxation of a bulk metal in the DFT code (1 atoms): 8 s on 8 vCPUs (AMD EPYC).", "r²SCAN+rVV10 relaxation of a clean slab (80 atoms): 1,035 s on 16 vCPUs (AMD EPYC 9755).", "search for sites and paths on the learned potential PET-MAD-S v1.6.0 (81 atoms): 668 s on 8 vCPUs (AMD EPYC).", "r²SCAN+rVV10 single points that steer the search in the DFT code, 5 runs (81 atoms): 15 to 23 s each on one H100.", "search for sites and paths on the learned potential PET-OMat-S v1.0.0, corrected to the DFT points so far, 11 runs (81 atoms): 69 to 707 s each on 8 vCPUs (AMD EPYC, Intel Xeon).", "r²SCAN+rVV10 points that settle a minimum, and its search for lower states, in the DFT code, 2 runs (81 atoms): 35 to 46 s each on one H100.", "r²SCAN+rVV10 points that settle a saddle, and its search for lower states, in the DFT code (81 atoms): 59 s on one H100.", "r²SCAN+rVV10 single point of a clean slab, with the search for lower states, in the DFT code (80 atoms): 721 s on 16 vCPUs (AMD EPYC).", "r²SCAN+rVV10 states of a free atom in the DFT code (1 atoms): 31 s on 8 vCPUs (AMD EPYC).", "r²SCAN+rVV10 single points for the adatom's vibrations in the DFT code, 2 runs (81 atoms): 43 to 52 s each on one H100.", "PBEsol relaxation of a bulk metal in the DFT code (1 atoms): 7 s on 8 vCPUs (AMD EPYC).", "PBEsol relaxation of a clean slab, 2 runs (80 atoms): 87 to 817 s each on 16 vCPUs (Intel Xeon 6975P-C, Intel Xeon Platinum 8488C).", "PBEsol single point of a clean slab, with the search for lower states, in the DFT code (80 atoms): 424 s on 16 vCPUs (Intel Xeon 6975P-C).", "PBEsol states of a free atom in the DFT code (1 atoms): 13 s on 8 vCPUs (AMD EPYC).", "PBEsol points that settle a minimum, and its search for lower states, in the DFT code, 3 runs (81 atoms): 32 to 81 s each on one H100.", "PBEsol points that settle a saddle, and its search for lower states, in the DFT code, 4 runs (81 atoms): 28 to 42 s each on one H100.", "PBEsol single points that steer the search in the DFT code, 2 runs (81 atoms): 13 to 15 s each on one H100.", "RPBE relaxation of a bulk metal in the DFT code (1 atoms): 7 s on 8 vCPUs (AMD EPYC).", "RPBE relaxation of a clean slab, 2 runs (80 atoms): 122 to 603 s each on 16 vCPUs (AMD EPYC 9755).", "RPBE single point of a clean slab, with the search for lower states, in the DFT code (80 atoms): 672 s on 16 vCPUs (AMD EPYC 9755).", "RPBE states of a free atom in the DFT code (1 atoms): 13 s on 8 vCPUs (AMD EPYC).", "RPBE points that settle a minimum, and its search for lower states, in the DFT code, 2 runs (81 atoms): 36 to 51 s each on one H100.", "RPBE points that settle a saddle, and its search for lower states, in the DFT code, 2 runs (81 atoms): 27 to 28 s each on one H100.", "RPBE single points that steer the search in the DFT code, 5 runs (81 atoms): 13 to 20 s each on one H100."]}